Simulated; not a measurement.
{"formula": "RaLa2PdO5", "space_group": "P4/mbm", "property": "spin–orbit splittings at the band edges", "method": {"name": "r²SCAN with spin–orbit coupling", "program": "dft", "known_error": "In our tests on 11 semiconductors with no atom heavier than tellurium, r²SCAN's split-off energies were typically 5% under the measured ones (in Carrier and Wei, arXiv:cond-mat/0403409), while its gaps are usually too narrow, and its spin splittings have had only one test against measurement (Sakano et al., arXiv:1205.3005)."}, "notes": ["The bands, and so the gap, were made self-consistent with spin–orbit coupling, with no atom moved.", "The crystal has an inversion, which with time reversal keeps every level twofold, so no band's spins are split.", "Coordinates of k are in the reciprocal axes of the conventional cell.", "The remaining notes are on the crystal's structure and ground state.", "Nearly all the compounds of Ra from which the hull is built are copies of like elements' compounds, so a missing competing phase is likelier than usual.", "In our tests on compounds of Rh, Ir, Pd, Pt or Au with oxygen or a halogen, the gap in r²SCAN was typically 30 to 50% narrower than HSE06's, which may itself be too wide."], "values": {"r²SCAN_gap_without_the_coupling_eV": 2.73, "r²SCAN_gap_with_the_coupling_eV": 2.71, "valence_top_at": "Z", "conduction_bottom_at": "near k = (0.5, 0, 0.32)", "valence_spin_splitting_meV": 0, "valence_spin_splitting_coefficient_α_eV_Å": 0, "conduction_spin_splitting_meV": 0, "conduction_spin_splitting_coefficient_α_eV_Å": 0}, "structure": {"cell": {"a": 6.926, "c": 5.981}, "sites": [["Ra", "2a", 0, 0, 0], ["La", "4h", 0.1752, 0.6752, 0.5], ["Pd", "2d", 0, 0.5, 0], ["O", "2b", 0, 0, 0.5], ["O", "8k", 0.3603, 0.8603, 0.2474]], "relaxed_in": "r²SCAN", "starting_structure": "a guess, made by putting other elements into another crystal's structure, with its cell estimated from like compounds, by learned potentials and a fit to DFT's volumes"}, "ground_state": {"method": "r²SCAN", "program": "dft", "energy_above_hull_meV_per_atom": 0, "magnetic_order": "none"}, "notes_on_the_results": {"notes": ["Without the coupling, neither edge is a threefold level that lies clear of the other bands, so no split-off energy is given."]}, "run_times": {"this_property": ["r²SCAN+SOC single point with band energies (18 atoms, 36 k-points, with a search for the band edges over many further k-points): 8.0 min on 16 vCPUs (Intel Xeon)."]}}